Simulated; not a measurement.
{"formula": "TaV2B4", "space_group": "Immm", "property": "optical response and colour of a metal", "method": {"name": "r²SCAN", "program": "dft", "known_error": "In our tests on 21 metals, its reflectance near 633 nm missed the measured one by 4 percentage points in the median, but by 19 to 28 in copper, TiN and AuAl₂, and in an earlier test by 38 in VN."}, "notes": ["The spectrum is that of independent particles, without local fields or spin–orbit coupling. The free electrons' damping isn't calculated, but taken as 0.1 eV. The transitions between bands are smeared by 0.1 eV, and their lifetimes, which would smooth peaks and dips, are left out.", "A reflectance is a flat surface's at normal incidence, and the colour is that of its mirror reflection in daylight. They and ε are means over polarisations. The film is free-standing and has that mean ε, and the sunlight is AM1.5G. The sphere is far smaller than the wavelength, and a value for a range is a mean over photon energy.", "The lowest plasmon is taken as the first energy at which ε₁ rises through zero with an ε₂ under 2, or under 5 if that zero is sharp. The strongest peak of energy loss can lie far higher. Over 8 eV ε₁ often grazes zero, so the plasmon can be many eV wide, and another zero could have counted. Its energy hasn't been tested against measurement."], "values": {"unscreened_plasma_energy_of_free_electrons_eV": 4.91, "least_unscreened_plasma_energy_over_polarisations_eV": 4.62, "polarisation_of_plasmon_and_onset": "along a", "lowest_plasmon_eV": 23.06, "interband_onset_eV": null, "reflectance_percent": {"450 nm": 49, "550 nm": 51, "633 nm": 55, "650 nm": 56}, "permittivity_at_633_nm": {"ε1": -1.7, "ε2": 20}, "interband_ε2": {"0.5 eV": 53, "0.75 eV": 44, "1 eV": 34, "1.25 eV": 32, "1.5 eV": 28, "2 eV": 19, "3 eV": 14, "5 eV": 11}, "plasmonic_quality_−ε1/ε2_at_633_nm": 0.08, "colour_CIELAB": {"L*": 77, "a*": 1, "b*": 3, "C*": 3}, "sunlight_absorbed_by_an_opaque_piece_percent": 41, "daylight_through_a_10_nm_film_percent": 24, "width_of_hyperbolic_range_eV": 0.0, "absorption_of_a_small_sphere_in_water_um2_per_um3": {"400 to 700 nm": 15, "700 to 1350 nm": 4.9}, "mean_interband_ε2_from_800_to_2500_nm": 37}, "structure": {"cell": {"a": 3.029, "b": 3.144, "c": 13.351}, "sites": [["Ta", "2a", 0, 0, 0], ["V", "4j", 0.5, 0, 0.1882], ["B", "4i", 0, 0, 0.4308], ["B", "4j", 0.5, 0, 0.3594]], "relaxed_in": "r²SCAN", "starting_structure": "a calculated one from the Alexandria database"}, "ground_state": {"method": "r²SCAN", "program": "dft", "energy_above_hull_meV_per_atom": 10, "magnetic_order": "none"}, "notes_on_the_results": {"notes": ["The DFT code found the electrons' ground state again for the spectrum, with its own PAW datasets, at the structure that an earlier build had relaxed. The spectrum's ε₁ includes, at each photon energy, the part from the empty bands above those that are summed, and from the atoms' cores where their datasets allow that.", "The free electrons' plasma energy is 4.91 eV (5.3 along a, 4.6 along b and 4.8 along c). The plasmon is given for light polarised along a, where the crystal conducts best. That polarisation's ε₁ first rises through zero at 2.01 eV, but with an ε₂ of 19 that is too damped to count as a plasmon. The lowest zero that is sharp, or has little loss, is the plasmon at 23.06 eV.", "For light polarised along a, the ε₂ of the transitions between bands is already over 1 at 0.3 eV, the lowest energy that is looked at, so no onset is given. A clear window, in which it stays under 1 just above the plasmon, is looked for only where the plasmon lies under 5 eV.", "At 633 nm, depending on the polarisation, it reflects 54% along a, 57% along b and 55% along c, a contrast of 3 points.", "The absorption of a small sphere of it in water has no strong, clear peak between 0.5 and 5 eV, but rises to 42 μm² per μm³ by 5 eV. The sphere's plasmon needs ε₁ near −3.5 and a small ε₂.", "From 6.72 eV to 7.66 eV, ε₁ is negative for one polarisation and positive for another, and that is the widest of several such stretches. But to count as hyperbolic it has to be larger in size than ε₂ in both, and no such range is 0.05 eV wide. Within that stretch it comes nearest at 7.56 eV, where ε is 0.64 + 8.6i along a, −0.16 + 9.1i along b and −0.60 + 8.2i along c."]}, "run_times": {"this_property": ["r²SCAN single point with independent-particle optics (7 atoms, 1,125 k-points, 39 empty bands, k·p interpolation between the k-points): 62 s on 16 vCPUs (Intel Xeon)."]}}